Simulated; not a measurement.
{"series": "The residual resistivity of NiAl (CsCl type) with Zr on sites of Al", "what_changes": "their number", "about": "These values are gathered from the members' own records, and the series may have further members that aren't given here. A pair of members is compared in the methods that have both. The methods disagree on it if two put it in opposite orders, each by more than any stated margin, and it's otherwise too close to tell if one is within that margin. Signs are counted likewise. A percentage is null where the mean size is within the margin. Agreement between methods doesn't show that they're right.", "quantities": [{"quantity": "the residual resistivity, in µΩ·cm", "methods_and_checks": ["The Kubo–Greenwood formula on plane-wave DFT in VASP, with our own extrapolation from an added scattering rate η to none, in three random supercells of about 200 sites, with their atoms at rest after relaxations by a learned potential and then PBEsol. The cells' scatter leaves a value unsure by several per cent or more, in all the methods alike, so close members' order is unsure. We didn't calculate whether a crystal would hold so much disorder. We compared about 680 of our results with about 3 defects for each 100 sites, in PBEsol, with the dilute limit by another method and program, which they needn't match exactly. In hosts with ample carriers, about 530 defects with no spin gave a median of 0.99 times that limit, with four fifths between 0.78 and 1.22 times, and all between 0.3 and 2.5. Another 70 weak scatterers, whose limit is under 5 µΩ·cm, gave 0.8 to 2.3 times, and 34 that were run with spin 0.2 to 1.9. In semimetals and other hosts with few carriers, 46 gave 0.1 to 3.3 times. That leaves out the cases that we call unresolved and ten whose guests lay in another place, and no larger amount was compared. The functionals share these errors, so their spread is no bound on them. This method narrowly passed its lab check on crystals. r²SCAN (or PBEsol, for three with moments) was off by a factor of 1.32 on average, where our limit for passing is 1.35, against the measured residual resistivities of 21 crystals with 2 to 26% of vacancies or solutes. It gave 0.6 to 1.3 times the measured value, but 3.5 times for one nitride whose perfect crystal is unstable. It put in the right order all ten pairs that differ only in amount, and whose measured values differ by over 20%. None had interstitials or exchanged atoms, and none was of NiAl, TiN, Ru, Mo, Rh or Ir."], "members": [{"member": "2.8 for each 100 of all its sites, which is 6% of its Al sites", "r²SCAN": 24.5, "PBEsol": 25.3, "LDA": 25.7}, {"member": "6.1 for each 100 of all its sites, which is 12% of its Al sites", "r²SCAN": 48.6, "PBEsol": 49.4, "LDA": 49.8}, {"member": "11.8 for each 100 of all its sites, which is 24% of its Al sites", "r²SCAN": 91.7, "PBEsol": 91.4, "LDA": 91.5}], "agreement": {"margin": 2.0, "all methods": {"on_each_member's_sign": {"agree": 3, "disagree": 0}, "on_each_pair's_order": {"agree": 3, "disagree": 0}}, "PBEsol against r²SCAN": {"on_each_member's_sign": {"agree": 3, "disagree": 0}, "on_each_pair's_order": {"agree": 3, "disagree": 0}, "mean_difference": 0.433, "mean_absolute_difference_as_percent_of_the_mean_size": 1.2, "mean_absolute_difference_in_changes_between_members_as_percent_of_their_mean_size": 1.6}, "LDA against r²SCAN": {"on_each_member's_sign": {"agree": 3, "disagree": 0}, "on_each_pair's_order": {"agree": 3, "disagree": 0}, "mean_difference": 0.733, "mean_absolute_difference_as_percent_of_the_mean_size": 1.6, "mean_absolute_difference_in_changes_between_members_as_percent_of_their_mean_size": 2.1}}}]}